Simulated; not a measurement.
{"formula": "KMg4As3", "space_group": "R-3m", "property": "band gap", "method": {"name": "HSE06, without phonons or spin–orbit coupling, but for the values that name the coupling", "program": "dft", "known_error": "In our tests on 150 semiconductors to which it gave 1 to 4 eV, HSE06 missed the measured gap by 0.3 eV on average, and was up to about 1 eV too narrow in ionic ones."}, "notes": ["In our tests on 16 gaps under 4 eV, HSE06 with the coupling was 0.2 eV narrower than measured on average, and it can be 1 eV narrower in an ionic crystal."], "values": {"band_gap_eV": 1.57, "gap_type": "direct", "valence_top_at": "Γ", "conduction_bottom_at": "Γ", "least_direct_gap_eV": 1.57, "band_gap_with_spin_orbit_eV": 1.49}, "structure": {"cell": {"a": 4.393, "c": 35.579}, "sites": [["K", "3a", 0, 0, 0], ["Mg", "6c", 0, 0, 0.1976], ["Mg", "6c", 0, 0, 0.4124], ["As", "3b", 0, 0, 0.5], ["As", "6c", 0, 0, 0.2692]], "relaxed_in": "r²SCAN+rVV10", "starting_structure": "a calculated one from the Alexandria database"}, "ground_state": {"method": "r²SCAN+rVV10", "program": "dft", "energy_above_hull_meV_per_atom": 19, "band_gap_eV": 1.35, "magnetic_order": "none"}, "notes_on_the_results": {"notes": ["The gap with spin–orbit coupling is HSE06's, less the 0.08 eV that the coupling takes from the gap in r²SCAN on this structure."]}, "run_times": {"this_property": ["HSE06 single point with band energies (8 atoms, 100 k-points, bands at 2 k-points): 31 s on 16 vCPUs (Intel Xeon).", "r²SCAN single point, 2 runs (8 atoms): 6 s (64 k-points) and 11 s (242 k-points) on 4 vCPUs (Intel Xeon).", "r²SCAN single point with band energies, 2 runs (8 atoms, 64 k-points): 5 s (bands at 3 k-points) and 9 s (bands at 48 k-points) on 4 vCPUs (Intel Xeon).", "r²SCAN+SOC single point with band energies (8 atoms, 64 k-points, with a search for the band edges over many further k-points): 10 s on 16 vCPUs (Intel Xeon).", "Together these used 13 vCPU-minutes.", "Of these, the runs added for a study of the band edges with spin–orbit coupling (methods run: r²SCAN, r²SCAN+SOC) used 4.7 vCPU-minutes.", "A calculation may also rest on runs that weren't added for it."]}}